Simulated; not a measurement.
{"material": "amorphous Hf₆₂Si₂₆Y₁₂ oxynitride with 40% N", "family": "amorphous high-κ oxides", "design": {"base": "Hf", "second": "Si", "second_percent": 26, "third": "Y", "third_percent": 12, "fourth": null, "fourth_percent": 0, "nitrogen": 40}, "nominal_atomic_percent": {"Hf": 23.69, "N": 24.71, "O": 37.07, "Si": 9.94, "Y": 4.59}, "method": "One cell of this glass, which learned potentials quenched from the melt and DFT then relaxed. One cell's values scatter about the glass's. Springs kept the hot anions from pairing. So fast a quench leaves more disorder than a real glass has, and the composition may really crystallise or unmix. VASP then calculated the cells in r²SCAN+rVV10 at one k-point, without spin. A cell counts as relaxed if no force is over 0.15 eV/Å. A learned potential proposes how the ions follow a strain or a field, and directions in which it slides are pinned. That can leave one cell's modulus a fifth too high. The moduli are Voigt's averages, an upper bound. Neighbours are counted within 1.32 times the cation's usual distance to its three nearest anions, and their means are over the cations. The mean bond length averages each kind of bond's median. The formation energy is from the elements' crystals and molecules, whose runs had their own cutoff and k-meshes, with no correction. The electrons' responses are plain r²SCAN's. The spectrum is of independent electrons on a finer mesh, with the empty bands raised by HSE06's shift. Tauc's line is fitted where α is 30,000 to 200,000 per cm, and no gap is given where it ends well below the cells' lowest transitions. The index is at 633 nm, from ε∞ in a finite field, with that spectrum's dispersion.", "check_against_measurements": {"summary": "Against measurements on dense films and bulk glasses of oxides and oxynitrides, this method's mean error, and its root-mean-square error in a change, were: density 1% low and 5% (45 cases); Young's modulus 18% low and 21% (29 cases); index 1% high and 3% (34 cases); dielectric constant κ 3% low and 37% (76 cases); Tauc gap 13% low and 23% (31 cases, and 1 with no value). Over amorphous materials of all sorts, they were 1% high and 2% for 50 bond lengths, and 1% high and 13% for 53 coordination numbers. No formation energy or thermal conductivity was compared.", "properties": {"density": {"bar": "met", "least_change_taken_as_resolved": "12%"}, "Young's modulus": {"bar": "missed, with an error in a change of 21% (23% among films), against a bar of 11% and 64% for predicting no change", "least_change_taken_as_resolved": "26%"}, "refractive index": {"bar": "missed, with an error in a change of 4.1% among films, against a bar of 3.5% and 19% for predicting no change", "least_change_taken_as_resolved": "7%"}, "dielectric constant κ": {"bar": "missed, with an error in a change of 37% (45% among films), against a bar of 15% and 90% for predicting no change", "least_change_taken_as_resolved": "57%"}, "Tauc gap": {"bar": "missed, with an error in a change of 23%, against a bar of 9% and 39% for predicting no change", "least_change_taken_as_resolved": "26%"}, "mean bond length": {"bar": "missed, with an error in a change of 2.7% among films, against a bar of 2% and 22% for predicting no change", "least_change_taken_as_resolved": "4%"}, "mean coordination number": {"bar": "missed, with an error in a change of 13% (15% among films), against a bar of 10% and 69% for predicting no change", "least_change_taken_as_resolved": "17%"}}}, "atoms_in_the_cell": {"Hf": 24, "N": 25, "O": 38, "Si": 10, "Y": 5}, "density_g_per_cm3": 7.579, "youngs_modulus_gpa": 149.995, "mean_coordination": 5.538, "mean_bond_length_angstrom": 2.092, "formation_energy_ev_per_atom": -2.719, "static_dielectric_constant": 16.998, "refractive_index": 2.201, "tauc_gap_ev": 3.656, "bulk_modulus_gpa": 137.703, "shear_modulus_gpa": 56.883, "electronic_dielectric_constant": 4.62, "hse06_gap_between_levels_at_gamma_ev": 3.635, "failures": [], "structure_from_the_learned_potential": {"cubic_cell_side_angstrom": 10.951, "positions_angstrom": {"Hf": [[3.331, 5.284, 2.703], [7.286, 1.506, 0.621], [0.903, 8.321, 5.306], [4.382, 4.922, 9.053], [5.187, 0.347, 8.647], [1.556, 6.973, 0.054], [2.419, 10.936, 7.024], [1.447, 5.914, 8.06], [6.755, 7.604, 7.201], [7.46, 8.506, 1.932], [9.644, 10.74, 2.947], [3.461, 5.273, 5.825], [8.81, 3.116, 3.22], [0.49, 9.133, 8.92], [8.799, 8.526, 5.07], [0.977, 3.061, 3.459], [5.69, 2.569, 3.485], [8.452, 10.702, 8.19], [4.447, 8.029, 9.389], [6.47, 4.904, 1.135], [3.954, 8.168, 6.121], [3.281, 8.319, 2.878], [9.18, 5.111, 5.731], [4.986, 10.423, 1.215]], "N": [[2.991, 9.82, 5.013], [7.882, 9.341, 6.807], [10.3, 7.06, 5.363], [3.114, 10.399, 2.262], [5.685, 6.071, 10.201], [8.187, 7.162, 0.197], [6.367, 1.311, 6.852], [2.972, 6.879, 1.486], [7.939, 9.826, 3.643], [1.196, 2.263, 10.757], [5.11, 4.434, 2.661], [10.427, 9.986, 4.888], [7.421, 1.928, 4.488], [7.978, 6.304, 8.46], [3.949, 6.705, 4.241], [10.894, 7.148, 8.948], [4.888, 6.521, 7.2], [10.859, 0.315, 1.072], [9.756, 10.012, 9.615], [4.351, 9.543, 7.795], [2.831, 6.824, 9.284], [0.95, 8.995, 10.944], [2.168, 6.866, 6.353], [9.173, 1.025, 6.689], [10.389, 4.302, 4.245]], "O": [[2.837, 4.464, 7.609], [9.231, 2.14, 10.59], [0.929, 1.042, 6.291], [8.494, 7.331, 3.332], [3.904, 1.503, 7.41], [10.543, 2.876, 1.91], [4.417, 0.662, 10.4], [10.736, 6.432, 1.01], [2.355, 4.381, 4.312], [9.481, 5.028, 10.064], [7.142, 3.133, 2.061], [2.105, 1.449, 3.785], [3.526, 3.88, 10.519], [7.756, 4.587, 4.285], [6.976, 10.266, 0.791], [10.298, 1.552, 4.179], [1.12, 9.364, 7.032], [1.917, 10.745, 8.93], [5.51, 3.524, 8.106], [5.833, 8.376, 5.376], [4.608, 0.876, 4.201], [1.242, 4.992, 10.238], [6.546, 8.345, 9.213], [4.068, 9.123, 10.904], [1.289, 7.871, 3.396], [6.37, 6.722, 2.017], [8.169, 3.489, 6.748], [4.826, 3.42, 5.521], [5.404, 9.004, 2.626], [8.562, 1.228, 2.119], [7.776, 6.666, 5.782], [5.554, 1.341, 1.819], [6.75, 3.357, 10.613], [9.51, 9.173, 1.528], [10.28, 5.033, 7.589], [1.973, 3.997, 1.75], [8.666, 4.964, 1.656], [7.104, 0.711, 9.389]], "Si": [[10.643, 1.934, 0.519], [1.959, 3.725, 0.038], [3.134, 0.186, 3.797], [7.146, 6.924, 9.864], [10.395, 9.819, 0.3], [9.282, 5.923, 0.502], [9.641, 6.066, 8.722], [5.133, 2.53, 6.858], [10.47, 0.635, 5.597], [7.816, 1.987, 6.13]], "Y": [[10.477, 6.387, 3.19], [2.142, 0.172, 0.132], [8.122, 3.462, 9.033], [6.304, 10.537, 4.96], [6.307, 6.28, 4.098]]}}, "structure_relaxed_by_dft": {"cubic_cell_side_angstrom": 10.935, "positions_angstrom": {"Hf": [[3.313, 5.259, 2.695], [7.278, 1.52, 0.616], [0.894, 8.306, 5.276], [4.37, 4.912, 9.033], [5.17, 0.359, 8.648], [1.566, 6.96, 0.038], [2.427, 0.015, 7.015], [1.424, 5.866, 8.0], [6.722, 7.589, 7.19], [7.453, 8.508, 1.932], [9.648, 10.737, 2.933], [3.496, 5.251, 5.808], [8.797, 3.105, 3.214], [0.503, 9.119, 8.885], [8.781, 8.513, 5.068], [0.968, 3.056, 3.454], [5.695, 2.591, 3.492], [8.405, 10.683, 8.183], [4.45, 8.008, 9.445], [6.464, 4.915, 1.138], [3.893, 8.164, 6.172], [3.292, 8.307, 2.845], [9.139, 5.098, 5.72], [4.975, 10.441, 1.242]], "N": [[3.029, 9.828, 5.017], [7.842, 9.335, 6.778], [10.297, 7.036, 5.346], [3.103, 10.407, 2.268], [5.654, 6.093, 10.193], [8.177, 7.128, 0.192], [6.359, 1.297, 6.842], [2.974, 6.845, 1.472], [7.947, 9.81, 3.627], [1.186, 2.26, 10.734], [5.121, 4.45, 2.668], [10.433, 9.971, 4.9], [7.423, 1.92, 4.477], [7.956, 6.248, 8.443], [3.923, 6.697, 4.222], [10.885, 7.139, 8.918], [4.885, 6.473, 7.174], [10.817, 0.312, 1.053], [9.737, 9.995, 9.567], [4.365, 9.525, 7.839], [2.831, 6.816, 9.242], [0.95, 8.991, 10.904], [2.163, 6.812, 6.324], [9.156, 0.998, 6.684], [10.365, 4.285, 4.244]], "O": [[2.842, 4.445, 7.594], [9.196, 2.146, 10.579], [0.921, 1.046, 6.303], [8.477, 7.319, 3.332], [3.904, 1.513, 7.406], [10.518, 2.865, 1.902], [4.405, 0.651, 10.409], [10.732, 6.432, 0.997], [2.358, 4.351, 4.306], [9.479, 5.009, 10.049], [7.135, 3.144, 2.046], [2.083, 1.445, 3.804], [3.529, 3.873, 10.518], [7.722, 4.578, 4.283], [6.958, 10.257, 0.782], [10.286, 1.546, 4.175], [1.291, 9.266, 7.031], [1.899, 10.764, 8.907], [5.523, 3.523, 8.094], [5.78, 8.349, 5.398], [4.598, 0.92, 4.201], [1.246, 4.987, 10.21], [6.558, 8.325, 9.194], [4.019, 9.101, 0.019], [1.287, 7.888, 3.366], [6.354, 6.742, 2.008], [8.167, 3.467, 6.733], [4.84, 3.421, 5.512], [5.411, 9.027, 2.664], [8.538, 1.219, 2.12], [7.77, 6.67, 5.778], [5.552, 1.36, 1.824], [6.722, 3.381, 10.593], [9.487, 9.148, 1.509], [10.275, 5.029, 7.562], [1.945, 3.988, 1.741], [8.667, 4.972, 1.676], [7.085, 0.733, 9.387]], "Si": [[10.617, 1.936, 0.509], [1.952, 3.719, 0.034], [3.131, 0.199, 3.807], [7.139, 6.895, 9.845], [10.366, 9.8, 0.277], [9.283, 5.901, 0.501], [9.627, 6.058, 8.706], [5.145, 2.523, 6.848], [10.451, 0.639, 5.599], [7.814, 1.961, 6.117]], "Y": [[10.463, 6.363, 3.175], [2.133, 0.166, 0.127], [8.084, 3.468, 9.004], [6.258, 10.487, 4.918], [6.294, 6.289, 4.09]]}}, "run_times": ["melt and quench on the learned potential PET-MAD-S 1.6 (with VASP's single points, to correct its pressure), 6 runs (97 to 102 atoms): 3,270 to 5,503 s each on 4 vCPUs (AMD EPYC, Intel Xeon).", "r²SCAN+rVV10 relaxation in VASP, 6 runs (97 to 102 atoms): 254 to 967 s each on 16 vCPUs (AMD EPYC, Intel Xeon).", "r²SCAN response to a field in VASP, 4 runs (97 to 102 atoms): 929 to 1,599 s each on 16 vCPUs (AMD EPYC, Intel Xeon).", "r²SCAN+rVV10 force constants in VASP, 4 runs (97 to 102 atoms): 465 to 787 s each on 16 vCPUs (AMD EPYC, Intel Xeon).", "r²SCAN+rVV10 elastic constants in VASP, 6 runs (97 to 102 atoms): 1,054 to 1,456 s each on 16 vCPUs (AMD EPYC, Intel Xeon).", "HSE06 levels in VASP, 4 runs (97 to 102 atoms): 215 to 298 s each on 16 vCPUs (AMD EPYC, Intel Xeon).", "r²SCAN optical spectrum in VASP, 4 runs (97 to 102 atoms): 656 to 889 s each on 16 vCPUs (Intel Xeon)."]}